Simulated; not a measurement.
{"formula": "CaLa2Se4", "space_group": "I-42d", "property": "surface energy and band edges", "of": {"face": "(0 0 1)", "terminations": ["Ca, with 2 Se at 0.48 Å beneath it as cut", "2 Se, with 2 La at 0.66 Å beneath it as cut"]}, "method": {"name": "r²SCAN+rVV10 on a slab", "program": "dft"}, "notes": ["The cut breaks 9.9 Ca–Se (2.99 to 3.25 Å) and 9.9 La–Se (3.03 to 3.19 Å) bonds per nm², for the two new faces together.", "The slab's two sides differ, so its energy and stress are their means, and any pair of numbers is in the order of the terminations.", "The slab is bare and stoichiometric. A learned potential (PET-OMat) chose its cut.", "The remaining notes are on the crystal's structure and ground state.", "The gap in r²SCAN+rVV10 is typically 20 to 30% too narrow, by our tests."], "caution": "Some of these results are doubtful; see the notes after them.", "structure": {"cell": {"a": 8.986, "c": 9.066}, "sites": [["Ca", "4a", 0, 0, 0], ["La", "8d", 0.3713, 0.25, 0.125], ["Se", "16e", 0.073, 0.18, 0.3025]], "relaxed_in": "r²SCAN+rVV10", "starting_structure": "a calculated one, made by putting other elements into a structure from the Materials Project or the Crystallography Open Database and relaxing it with the learned potential PET-OMat", "slab": {"atoms": 70, "thickness_A": 22.7, "surface_cell": {"a": 8.99, "b": 8.99, "gamma": 90.0}}}, "values": {"mean_surface_energy_J_per_m2": null, "ionisation_energy_eV": null, "electron_affinity_eV": null}, "ground_state": {"method": "r²SCAN+rVV10", "program": "dft", "energy_above_hull_meV_per_atom": 6, "magnetic_order": "none"}, "notes_on_the_results": {"notes": ["As cut, the slab has an electric field inside, from a polar cut or from charge that passes between its sides, and it wasn't relaxed. Another termination of this face needn't have one. Such a field tilts a slab's levels, and makes its energy depend on its thickness. So its figures are unreliable, and none is given as a value."], "on_the_method": {"known_error": "None applies, since it gives no value."}}, "run_times": {"this_property": ["The learned potential PET-OMat, first guess at the structure, which DFT may not use (14 atoms): 9 s on 4 vCPUs (Intel Xeon).", "The learned potential PET-OMat, screening and relaxations of candidate slabs, 4 runs (at most 128 atoms): from 47 s (1 face) to 3.8 min (12 faces) on 16 vCPUs (Intel Xeon), summing to 6.7 min.", "r²SCAN+rVV10 single point, 33 runs: from 12 s (42 atoms, 4 k-points, cell with vacuum) to 10 min (84 atoms, 28 k-points, cell with vacuum) on 16 vCPUs, summing to 55 min.", "r²SCAN+rVV10 single point, 4 runs (14 atoms): from 22 s (54 k-points) to 48 s (42 k-points) on 4 vCPUs (Intel Xeon), summing to 2.1 min.", "r²SCAN+rVV10 single point (140 atoms, 28 k-points, cell with vacuum): 19 min on 32 vCPUs (Intel Xeon).", "r²SCAN+rVV10 relaxation in a fixed cell, 10 runs (cell with vacuum): from 27 s (42 atoms, 4 k-points, 5 steps) to 2.2 min (140 atoms, 2 k-points, 6 steps) on 16 vCPUs, summing to 10 min.", "r²SCAN+rVV10 single point with band energies, 5 runs (cell with vacuum): from 2.2 min (70 atoms, 9 k-points, bands at 14 k-points) to 13 min (140 atoms, 6 k-points, bands at 17 k-points) on 16 vCPUs (AMD EPYC), summing to 25 min.", "r²SCAN+rVV10 single point with band energies (14 atoms, 3×3×3 k-mesh, bands at 1 k-point): 18 s on 4 vCPUs (Intel Xeon).", "HSE06 single point with band energies (14 atoms, 3×3×3 k-mesh, bands at 1 k-point): 22 s on 16 vCPUs (Intel Xeon).", "HSE06 single point, 5 runs (cell with vacuum): from 86 s (42 atoms, 4 k-points) to 5.0 min (84 atoms, 2 k-points) on 16 vCPUs (AMD EPYC), summing to 12 min.", "Together these used 39 vCPU-hours.", "These runs were for 9 cuts of its faces together."]}}